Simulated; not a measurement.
{"formula": "Zr2Co2Si", "space_group": "Cmmm", "property": "relaxed structure and formation energy", "method": {"name": "r²SCAN", "program": "dft", "known_error": "On magnetic metals in our tests, it missed measured formation enthalpies by 0.08 eV per atom and volumes by 2% on average. Its competing phases and elements may have used any of our builds. Put on one zero, their energies agreed within 0.13 meV per atom in nine of ten, but about one magnetic run in fifty ended in another state."}, "notes": ["The hull is built from a list of measured and predicted phases of these elements, in the same method. Most of those were relaxed by a learned potential and then loosely by DFT, which in a few left the potential's cell as it was.", "In our tests the cohesive energies of 22 transition metals missed by 0.4 eV per atom on average, and a compound carries its elements' errors in proportion.", "The states at the Fermi level are averaged over about 0.1 eV.", "The formation energy is relative to ω-Zr (lower in r²SCAN than its usual form), ferromagnetic fcc Co (lower in r²SCAN than its usual form) and diamond Si.", "r²SCAN puts the magnetic metals Cr, Fe and Co too low in energy beside many of their compounds, so one that has been made can seem unstable, most of all where that element is among its competing phases. In our tests, the formation energies of CoSb, Co₂P, Zr₂Co, HfCo₂, FeGe, FeSi and Cr₃Si lay about 0.1 to 0.2 eV per atom above measured ones, but those of Pt's alloys with Cr or Fe (CrPt₃, FePt, FePt₃ and Fe₃Pt) lay about as far below.", "r²SCAN can give a metal moments that are too large, or that the real one lacks, and can choose the wrong order."], "structure": {"cell": {"a": 4.01, "b": 12.432, "c": 3.21}, "sites": [["Zr", "4i", 0, 0.1367, 0], ["Co", "4j", 0, 0.3169, 0.5], ["Si", "2c", 0.5, 0, 0.5]], "relaxed_in": "r²SCAN", "before_relaxation": {"source": "a guess, made by putting other elements into a structure that a learned potential had relaxed, and scaling its cell", "space_group": "Cmmm", "cell": {"a": 3.78, "b": 13.362, "c": 3.235}, "sites": [["Zr", "4i", 0, 0.151, 0], ["Co", "4j", 0, 0.3064, 0.5], ["Si", "2c", 0.5, 0, 0.5]]}}, "values": {"formation_energy_eV_per_atom": -0.384, "energy_above_hull_meV_per_atom": 231, "cohesive_energy_eV_per_atom": 5.48, "band_gap_eV": 0.0, "states_at_fermi_level_per_eV_per_atom": 0.75, "unenhanced_sommerfeld_coefficient_mJ_per_K2_per_mol_of_atoms": 1.77, "density_g_per_cm3": 6.81, "volume_Å3_per_atom": 16.0, "magnetic_order": "antiferromagnetic", "kind_of_order_is_decided_in_this_method": true, "net_moment_μB_per_formula_unit": 0.0, "dimensions_of_bonding": 3, "is_polar": false, "nearest_neighbours_Å": {"Co–Si": 2.28, "Zr–Co": 2.63}, "neighbours": {"Zr": "6 Co (4 at 2.63 and 2 at 2.76 Å), 4 Si at 3.08 Å and 5 Zr (2 at 3.21, 1 at 3.40 and 2 at 3.46 Å)", "Co": "1 Si at 2.28 Å, 2 Co at 2.61 Å and 6 Zr (4 at 2.63 and 2 at 2.76 Å)", "Si": "2 Co at 2.28 Å (180° apart) and 8 Zr at 3.08 Å"}, "shortest_distances_of_other_pairs_Å": {"Si–Si": 3.21}, "lowest_mixture_of_other_formulas": [{"formula": "ZrCoSi", "space_group": "Pnma", "share_of_atoms": 0.6, "formation_energy_eV_per_atom": -0.814, "structure_is_from": "the Materials Project"}, {"formula": "ZrCo", "space_group": "Pm-3m", "share_of_atoms": 0.4, "formation_energy_eV_per_atom": -0.318, "structure_is_from": "the Materials Project"}], "energy_above_that_mixture_meV_per_atom": 231}, "notes_on_the_results": {"notes": ["DFT reaches this structure both by itself and after a learned potential has taken the relaxation's first steps. No distortion of lower symmetry was looked for, except any that an order of spins or orbitals brings, so the crystal may be unstable against one.", "Another structure of this formula, one from Alexandria in space group C2/c, lies 126 meV per atom below the crystal. That structure has a formation energy of −0.510 eV per atom and 15.2 Å³ per atom, and is listed with 10 atoms in its primitive cell. On its own mesh of k-points, that structure's gap is zero in r²SCAN."]}, "run_times": {"relaxation_and_ground_state": ["The learned potential PET-OMat, first guess at the structure, which DFT may not use (5 atoms): 7 s on 4 vCPUs (Intel Xeon).", "r²SCAN single point, 14 runs: from 8 s (5 atoms, 576 k-points, light settings) to 27 s (5 atoms, 1,188 k-points, spin-polarised) on 4 vCPUs (AMD EPYC), summing to 3.6 min.", "r²SCAN single point, 4 runs (10 atoms, spin-polarised): from 10 s to 15 s (both of those: 288 k-points, light settings) on 16 vCPUs (AMD EPYC), summing to 48 s.", "r²SCAN relaxation, 6 runs (spin-polarised): from 13 s (10 atoms, 252 k-points, 5 steps) to 44 s (10 atoms, 240 k-points, 8 steps) on 16 vCPUs (AMD EPYC), summing to 2.0 min.", "r²SCAN relaxation, 3 runs (5 atoms): from 11 s (224 k-points, spin-polarised, 2 steps) to 18 s (480 k-points, 6 steps) on 4 vCPUs (AMD EPYC), summing to 46 s.", "r²SCAN single point, 6 runs (10 atoms, spin-polarised, light settings): from 81 s to 2.6 min (both of those: 288 k-points) on 4 vCPUs (AMD EPYC), summing to 12 min.", "r²SCAN single point (10 atoms, 288 k-points, spin-polarised, light settings): 25 s on 16 vCPUs (AMD EPYC).", "r²SCAN relaxation (10 atoms, 240 k-points, spin-polarised, 8 steps): 1.8 min on 16 vCPUs (AMD EPYC).", "r²SCAN single point with band energies (10 atoms, 540 k-points, bands at 267 k-points, spin-polarised): 21 s on 16 vCPUs (AMD EPYC).", "Together these used 2.5 vCPU-hours."]}}